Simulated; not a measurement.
{"formula": "W3Pt2N", "space_group": "P4_132", "property": "Bader charges", "method": {"name": "r²SCAN, with Bader's analysis of the density", "program": "our DFT code", "known_error": "In our tests on over 100 crystals, our DFT code's and VASP's mean charges of an element differed by 0.01 e in the median, and by about 0.3 e at most, in perchlorates, where our DFT code's match a calculation with all the electrons."}, "notes": ["A Bader charge is not an oxidation state: in a salt it's usually smaller, and in an alloy it also counts how the atoms share the space.", "Our own script averages the atoms' charges, and gives any maximum of the density on a bond between two like atoms of a non-metal or metalloid to those atoms.", "Electrons between the atoms, as in an electride, count as an atom's unless the density has a maximum there.", "The values leave out spin–orbit coupling."], "structure": {"cell": {"a": 6.863}, "sites": [["W", "12d", 0.125, 0.1984, 0.4484], ["Pt", "8c", 0.0549, 0.0549, 0.0549], ["N", "4a", 0.375, 0.375, 0.375]], "relaxed_in": "r²SCAN", "starting_structure": "a calculated one from the Alexandria database"}, "values": {"mean_charges_e": {"W": 1.13, "Pt": -0.91, "N": -1.58}, "mean_basin_volumes_Å3": {"W": 12.9, "Pt": 16.7, "N": 8.7}}, "ground_state": {"method": "r²SCAN", "program": "our DFT code", "energy_above_hull_meV_per_atom": 50, "magnetic_order": "none"}, "run_times": {"this_property": ["Our DFT code, r²SCAN single point with Bader charges (24 atoms, 7×7×7 k-mesh): 91 s on 4 vCPUs (Intel Xeon)."]}}